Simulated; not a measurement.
{"title": "Os dissolved in WSi₂", "series": ["Guests in WSi₂, between the sites", "Guests in WSi₂, on the Si site", "Guests in WSi₂, on the W site", "Os in silicides, between the sites", "Os in silicides, on a metal's site", "Os in silicides, on a non-metal's site"], "method": "Plane-wave PAW DFT in our DFT code, in a neutral periodic cell of the ideal crystal, of fixed size, at 0 K, with no zero-point energy or spin–orbit coupling. The learned potential PET-OMat-S 1.0 proposed starting structures, and gives none of the values. r²SCAN relaxed them with quicker settings: a 2×2×2 k-mesh, a smearing of 0.2 eV, coarser grids, larger cores for a host's late metals, and plane waves that fade out around 390 eV. r²SCAN's energies are single points at those structures, on a 5×5×5 mesh (interpolated from a coarser one) with that cutoff at 570 eV and a search for lower electronic and magnetic states, and are extrapolated from a smearing of 0.1 eV to none. PBEsol, RPBE and optB86b-vdW gave single points on the coarse mesh, with spin only where r²SCAN has moments and with those structures stretched to each one's own lattice, and take r²SCAN's correction for the mesh.", "definitions": "A solution energy is that of putting one guest atom in the crystal, and is positive where that costs energy. The guest comes from hexagonal close-packed Os. A removed host atom goes to a reservoir at either of two limits. Each is where the host meets that pure element (body-centred cubic W; diamond-cubic Si) or, if that comes first, where the other element's vacancies cost nothing. Each method has its own limits, which are named as in r²SCAN. These are outer bounds, which ignore antisites, the host's other compounds and any that the guest would form. A relaxation volume is by how much the defect would swell the crystal at a fixed shape (which the bulk modulus also assumes), from the cell's pressure. The strain energy is roughly what that swelling would take off the solution energy, and hasn't been taken off. A route's highest saddle includes the making of any vacancy, and so is its activation energy in equilibrium, along its easiest direction. Routes and sites that aren't listed aren't compared, and may be lower.", "known_errors": "These solution energies haven't been checked against measurements. Interstitials' barriers in compounds haven't been checked against measurements. In compounds, activation energies were on average 51% off the measured ones, and 9 of 10 were too high. That misses our mark for the values. In tests, a final mesh 1.6 times as dense moved 9 solution energies by 0.03 eV on average (0.9% of their size, and 0.06 eV at most). Cells of twice the size moved 15 solution energies by 0.05 eV on average (1.4% of their size, and 0.19 eV at most). VASP in our DFT code's place moved 9 solution energies by 0.01 eV on average (0.3% of their size, and 0.03 eV at most).", "doubts": ["Some of these results are doubtful; see the notes after them."], "host": {"name": "WSi₂", "structure": "tetragonal MoSi₂ type", "space_group": "I4/mmm (139)", "r²SCAN lattice constants, Å": [3.212, 3.212, 7.804], "r²SCAN bulk modulus, GPa": 234, "supercell": "192 sites, at least 15.03 Å from their images", "formation energy, eV per atom": {"r²SCAN": -0.31, "PBEsol": -0.45, "RPBE": -0.3, "optB86b-vdW": -0.31}, "r²SCAN mean Bader charges, e": {"W": 0.1, "Si": -0.05}, "r²SCAN chemical potentials, in eV from the pure elements'": {"W-rich": {"W": 0.0, "Si": -0.47}, "Si-rich": {"W": -0.93, "Si": 0.0}}}, "sites": {"on the W site": {"solution energy, eV": {"against pure W": {"r²SCAN": 0.74, "PBEsol": 0.84, "RPBE": 0.78, "optB86b-vdW": 0.81}, "W-rich": {"r²SCAN": 0.74, "PBEsol": 0.84, "RPBE": 0.78, "optB86b-vdW": 0.81}, "Si-rich": {"r²SCAN": -0.2, "PBEsol": -0.5, "RPBE": -0.13, "optB86b-vdW": -0.11}}, "agreement": "r²SCAN, PBEsol, RPBE and optB86b-vdW put its value against pure W from 0.74 to 0.84 eV, a spread of 14% of r²SCAN's value.", "in r²SCAN": {"guest's nearest atoms' distances, Å": {"Si": [2.63, 2.63, 2.63, 2.63, 2.63, 2.63, 2.63, 2.63, 2.63, 2.63], "W": [3.18, 3.18, 3.18, 3.18]}, "guest's Bader charge, e": -1.09, "guest's Bader volume, Å³": 18.5, "guest's moment, μB": 0.0, "relaxation volume, Å³": -1.7, "those distances in the perfect crystal, Å": {"Si": [2.61, 2.61, 2.61, 2.61, 2.61, 2.61, 2.61, 2.61, 2.61, 2.61], "W": [3.21, 3.21, 3.21, 3.21]}, "guest's distance from the site, Å": 0.0, "largest move of a host atom, Å": 0.03, "strain energy of the fixed cell, eV": 0.0, "atoms around the guest (x y z from it, Å)": "Si 0.00 0.00 -2.63; Si 0.00 0.00 2.63; Si 1.62 1.62 -1.30; Si 1.62 -1.62 -1.30; Si -1.62 -1.62 1.30; Si -1.62 -1.62 -1.30; Si 1.62 -1.62 1.30; Si -1.62 1.62 -1.30; Si 1.62 1.62 1.30; Si -1.62 1.62 1.30; W -3.18 0.00 0.00; W 0.00 -3.18 0.00; W 3.18 0.00 0.00; W 0.00 3.18 0.00"}}, "on the Si site": {"solution energy, eV": {"against pure Si": {"r²SCAN": 3.82, "PBEsol": 3.87, "RPBE": 3.43, "optB86b-vdW": 3.55}, "W-rich": {"r²SCAN": 3.35, "PBEsol": 3.2, "RPBE": 2.98, "optB86b-vdW": 3.09}, "Si-rich": {"r²SCAN": 3.82, "PBEsol": 3.87, "RPBE": 3.43, "optB86b-vdW": 3.55}}, "agreement": "r²SCAN, PBEsol, RPBE and optB86b-vdW put its value against pure Si from 3.43 to 3.87 eV, a spread of 12% of r²SCAN's value.", "in r²SCAN": {"guest's nearest atoms' distances, Å": {"W": [2.46, 2.75, 2.75, 2.75, 2.76], "Si": [2.52, 2.52, 2.52, 2.52, 2.73]}, "guest's Bader charge, e": -0.85, "guest's Bader volume, Å³": 16.5, "guest's moment, μB": 0.0, "relaxation volume, Å³": 6.3, "those distances in the perfect crystal, Å": {"Si": [2.58, 2.63, 2.63, 2.63, 2.63, 3.21, 3.21, 3.21, 3.21], "W": [2.61, 2.61, 2.61, 2.61, 2.61]}, "guest's distance from the site, Å": 0.23, "largest move of a host atom, Å": 0.08, "strain energy of the fixed cell, eV": 0.01, "atoms around the guest (x y z from it, Å)": "W 0.00 0.00 -2.46; Si -1.61 1.61 -1.08; Si 1.61 -1.61 -1.08; Si 1.61 1.61 -1.09; Si -1.61 -1.61 -1.09; Si 0.00 0.00 2.73; W 1.62 1.62 1.53; W -1.62 -1.62 1.53; W -1.62 1.62 1.53; W 1.62 -1.62 1.53; Si 0.00 3.20 0.23; Si -3.20 0.00 0.23; Si 3.20 0.00 0.23; Si 0.00 -3.20 0.23"}}, "added, as an interstitial": {"solution energy, eV": {"r²SCAN": 6.55, "PBEsol": 6.45, "RPBE": 5.9, "optB86b-vdW": 6.01}, "agreement": "r²SCAN, PBEsol, RPBE and optB86b-vdW put it from 5.90 to 6.55 eV, a spread of 10% of r²SCAN's value.", "in r²SCAN": {"form": "The guest lies off the sites, 1.74 Å from the nearest.", "guest's nearest atoms' distances, Å": {"Si": [2.17, 2.17, 2.17, 2.17], "W": [2.67, 2.67, 2.67, 2.67]}, "guest's Bader charge, e": -3.19, "guest's Bader volume, Å³": 21.1, "guest's moment, μB": 0.0, "relaxation volume, Å³": 29.1, "atoms around the guest (x y z from it, Å)": "Si 2.06 0.00 0.69; Si 0.00 2.06 -0.70; Si -2.06 0.00 0.69; Si 0.00 -2.06 -0.70; W 1.71 0.00 -2.04; W 0.00 -1.72 2.04; W 0.00 1.72 2.04; W -1.71 0.00 -2.04", "strain energy of the fixed cell, eV": 0.24}}}, "compared": {"W-rich": {"lowest of these sites": {"r²SCAN": "W site", "PBEsol": "W site", "RPBE": "W site", "optB86b-vdW": "W site"}, "each route's highest saddle over the guest on its lowest site, eV": {"as an interstitial": {"r²SCAN": 8.57, "PBEsol": 8.27, "RPBE": 7.8, "optB86b-vdW": 7.89}, "by W vacancies": {"r²SCAN": 10.01, "PBEsol": 9.71, "RPBE": 9.01, "optB86b-vdW": 9.17}}, "lowest of these routes": {"r²SCAN": "as an interstitial", "PBEsol": "as an interstitial", "RPBE": "as an interstitial", "optB86b-vdW": "as an interstitial"}}, "Si-rich": {"lowest of these sites": {"r²SCAN": "W site", "PBEsol": "W site", "RPBE": "W site", "optB86b-vdW": "W site"}, "each route's highest saddle over the guest on its lowest site, eV": {"as an interstitial": {"r²SCAN": 9.5, "PBEsol": 9.61, "RPBE": 8.71, "optB86b-vdW": 8.81}, "by W vacancies": {"r²SCAN": 9.07, "PBEsol": 8.37, "RPBE": 8.1, "optB86b-vdW": 8.24}}, "lowest of these routes": {"r²SCAN": "by W vacancies", "PBEsol": "by W vacancies", "RPBE": "by W vacancies", "optB86b-vdW": "by W vacancies"}}}, "notes_on_the_results": {"doubts": ["The route as an interstitial has doubts, which its own record lists.", "The route by W vacancies has doubts, which its own record lists."]}, "run_times": ["r²SCAN relaxation of the perfect supercell, in our DFT code (192 atoms): 130 s on 16 vCPUs (AMD EPYC).", "r²SCAN single points at the full cutoff, on the fine mesh with a search for lower electronic states, and on the coarse mesh, in our DFT code (192 atoms): 1,212 s on 32 vCPUs (AMD EPYC).", "single points in PBEsol, RPBE, optB86b-vdW, in our DFT code (192 atoms): 561 s on 8 vCPUs (AMD EPYC).", "relaxations of a reference crystal or molecule in each functional, in our DFT code, 8 runs (1 to 8 atoms): 9 to 91 s each on 8 vCPUs (AMD EPYC).", "a search for single sites' forms with the learned potential PET-OMat-S 1.0, which only proposes structures, 2 runs (192 atoms): 54 to 63 s each on 4 vCPUs (Intel Xeon).", "r²SCAN relaxations of one site, in our DFT code, 2 runs (192 atoms): 419 to 569 s each on 8 vCPUs (AMD EPYC 9755).", "r²SCAN single points at the full cutoff, on the fine mesh with a search for lower electronic states, and on the coarse mesh, in our DFT code, 7 runs (192 to 193 atoms): 60 to 97 s each on one H100.", "single points in PBEsol, RPBE, optB86b-vdW, in our DFT code, 3 runs (192 to 193 atoms): 13 to 75 s each on one H100.", "a search for forms and paths with the learned potential PET-OMat-S 1.0, which only proposes structures, 2 runs (193 atoms): 618 to 1,049 s each on 8 vCPUs (AMD EPYC, Intel Xeon).", "a stretch of the search for the lowest path, which is many r²SCAN relaxations and elastic bands, in our DFT code (193 atoms): 972 s on one H100."]}